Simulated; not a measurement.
{"formula": "KHg2AlSe4", "space_group": "I222", "property": "orbital make-up of the electronic states", "method": {"name": "r²SCAN+rVV10, with Löwdin's projections of the states", "program": "our DFT code", "known_error": "In our tests on 61 crystals, our DFT code and VASP agreed within 0.05 eV on a centre and 1 point on a share nine times in ten, but another choice of orbitals often changes a share by 10 to 60% of itself, and typically moves a centre by 0.1 eV, or by 0.3 for an early metal's d and 0.7 for a metal's p."}, "notes": ["Our DFT code projects the states on free atoms' orbitals, made orthogonal by Löwdin's method, and our own script averages over energy, so counts and shares are approximate.", "A shell's centre is the mean energy of the middle 80% of its filled states, over all its element's atoms, and its marks are the means around their 10% and 90% points. Its count includes its share of the bonds, so a formally empty shell has one too.", "Energies are from the valence-band top, and states are counted down to −17 eV. A shell may have gaps between its marks, so its centre is a mean and needn't be a level. Weight in a distant band can pull a mark far out, and the centre too.", "The shares of the highest filled and the lowest empty state are means over any states that are degenerate with them. Those within 0.3 eV can differ, since a flatter band nearby can outweigh that state.", "These states are calculated without spin–orbit coupling, which would split Hg 5d and Se 4p.", "The remaining notes are on the crystal's structure and ground state.", "The gap in r²SCAN+rVV10 is typically 20 to 30% too narrow, by our tests."], "caution": "Some of these results are doubtful; see the notes after them.", "values": {"filled_shells": {"K 3p": {"electrons_per_atom": 6.0, "centre_eV": -12.94, "lower_mark_eV": -13.1, "upper_mark_eV": -12.6}, "Hg 5d": {"electrons_per_atom": 9.9, "centre_eV": -6.52, "lower_mark_eV": -7.0, "upper_mark_eV": -5.7}, "Al 3p": {"electrons_per_atom": 1.7, "centre_eV": null, "lower_mark_eV": null, "upper_mark_eV": -1.4}, "Se 4p": {"electrons_per_atom": 4.8, "centre_eV": -1.77, "lower_mark_eV": -4.8, "upper_mark_eV": -0.4}}, "shares_within_0.3_eV_of_the_valence_band_top_percent": {"Se 4p": 94, "Hg 5d": 3, "Al 3p": 1, "the rest": 3}, "shares_within_0.3_eV_of_the_conduction_band_bottom_percent": {"Se 4p": 38, "Hg 5d": 5, "the rest": 57}, "shares_of_the_highest_filled_state_percent": {"Se 4p": 96, "Hg 5d": 3, "the rest": 1}, "shares_of_the_lowest_empty_state_percent": {"Se 4p": 34, "Hg 5d": 5, "the rest": 61}}, "structure": {"cell": {"a": 6.74, "b": 7.927, "c": 8.554}, "sites": [["K", "2a", 0, 0, 0], ["Hg", "4j", 0, 0.5, 0.1815], ["Al", "2c", 0, 0, 0.5], ["Se", "8k", 0.2018, 0.1839, 0.3435]], "relaxed_in": "r²SCAN+rVV10", "starting_structure": "a calculated one from the Alexandria database"}, "ground_state": {"method": "r²SCAN+rVV10", "program": "our DFT code", "energy_above_hull_meV_per_atom": 26, "magnetic_order": "none"}, "notes_on_the_results": {"notes": ["Part of Al 3p lies far down, among the s bands, which pull its lower mark down to −12.5 eV, and can pull its centre too, which comes out at −5.75 eV, so neither is given as a value.", "The highest energy at which K 3p holds most of the states is −12.77 eV, with no empty range between that and the next filled states.", "The rest of the states lies in shells that aren't named, such as most elements' outer s, or in no orbital, as between the atoms. At the conduction-band bottom it is so large that the named shells are a poor description. Most metals' empty p shells aren't projected on, so their neighbours' counts and shares take in part of that weight."]}, "run_times": {"this_property": ["Our DFT code, r²SCAN+rVV10 single point with density of states (8 atoms, 5×5×5 k-mesh, 11×11×11 k-mesh for the density of states): 43 s on 16 vCPUs (Intel Xeon)."]}}